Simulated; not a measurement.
{"fragment": "Al(CH3)2Cl", "formula": "AlC2H6Cl", "covered_by": "Me-amd*, 5 in the cell, or 3.0 a nm²", "abbreviations": {"Me-amd": "N,N'-dimethylacetamidinate, C4H9N2"}, "face": "NiAl(110)", "about": "Part of a network of reactions for the thermal atomic layer deposition of NiAl on itself. The slab was cut from the crystal at rev-vdW-DF2's lattice (a = 2.881 Å), and is 6.2 Å thick, with its lowest 50% of atoms held and Al and Ni outermost. In rev-vdW-DF2 it had the lowest surface energy of 8 endings of 5 low-index faces that aren't polar, each in its smallest cell, at chemical potentials midway between those of the film's equilibria with its two neighbouring solids. In rev-vdW-DF2's tests of this slab with Cl, CO and an adatom, a finer k-mesh than the energies' moved an energy of adsorption by up to 0.02 eV (1.2%), a wider cell (where the site was the same) by 0.01 eV (1.1%), and more held layers by 0.04 eV (2.9%), where the percentages are of those energies' mean size.", "method": "Plane-wave PAW DFT in our DFT code. rev-vdW-DF2 made the structures and vibrations, from starts that learned potentials proposed, and r²SCAN+rVV10, optB88-vdW and RPBE are single points on those structures. optB88-vdW is close kin to rev-vdW-DF2, so their agreement shows little. RPBE has no dispersion, so it binds large fragments too weakly, to the slab and to each other. A star marks what is adsorbed. Energies are electronic, with no zero-point energy unless they say so. PET-MAD ran with D3 dispersion. The slab is Al56Ni56, with its lowest 56 atoms held, in a cell of 1.64 nm² by 27.5 Å, with a dipole correction. Its k-mesh is 2×2 shifted for structures and 3×3 for energies, which are extrapolated from a Gaussian smearing of 0.2 eV. Each energy had a search for lower electronic states. rev-vdW-DF2's also tested for a magnet, and the other methods have spin only where it found one. In a bond or a structure the slab's atoms are marked (s) and the layer's (l), and z is from the slab's highest atom under the layer alone. Atoms count as bonded within 1.22 times the sum of their covalent radii plus 0.1 Å, and hollows of different stacking aren't told apart. Wavenumbers are with the slab held still, so by the reduced mass the stretch of a bond to one of its atoms is too low, by up to about half where that atom is much the lighter. The layer is held still too, so the stretch of a heavy atom's bond to one of its light atoms can be several times too low. The layer's copies are spectators, and whatever the equation names is added to them. Every structure has that same count, which stay whole on the slab but are arranged anew, and its energy is taken against the layer alone, as its own search arranged it, which needn't be the lowest way. What is added can squeeze the spectators into the rest of a small cell, which can cost more than on a wide face at this coverage. Only a metal atom that is added, bare or in a complex, may bond to spectators, and not if one of its ligands is their like. Any other bond to one counts as another species, and so as another step. Whether such a layer would form, or last at a process's temperature, isn't tested here.", "the_layer_alone_in_rev-vdW-DF2": {"copies_by_their_bonds": {"N to 1 Al (×2)": 3, "N to 1 Al; N to 1 Ni": 2}}, "known_errors": ["Against 9 binding energies of H, O and small molecules on Ru, Rh and Ir, derived from measurements, the mean absolute error was 0.33 eV (29% of the mean size) in rev-vdW-DF2, 0.49 (43%) in r²SCAN+rVV10, 0.33 (29%) in optB88-vdW and 0.29 (25%) in RPBE. In rev-vdW-DF2, all of them were too strong. RPBE's error is mostly that of NH₃ and two alkanes, which it binds too weakly or not at all. In rev-vdW-DF2, 7 differences between them of over 0.2 eV (0.61 on average) were 25% off, and 100% had the right sign. So rev-vdW-DF2 missed our pass mark (0.2 eV and 25%, with differences under 50% off and 85% right in sign). Trends between faces are barely tested. No measured case had a halogen, a precursor or a large ligand, or was on Mo or a compound.", "In all 26 whole reactions that were checked against tabulated enthalpies (of metal halides, carbonyls and RuO₄), all four methods put the way from the gaseous precursor to the film too far uphill, by a mean 1.6 to 1.9 eV a molecule (47% to 57% of the mean size). Their spread doesn't show this error, and how it's shared among the steps is unknown.", "That check is of clean faces. Among spectators only two values were checked, water's binding among O on Ru and CO's barrier to burning among O on Rh (with 0.44 of a layer, against the measured 0.5), and the mean absolute error was 0.18 eV (20% of the mean size) in rev-vdW-DF2, 0.33 (37%) in r²SCAN+rVV10, 0.18 (21%) in optB88-vdW and 0.27 (30%) in RPBE. These are too few for a pass.", "A lower arrangement may exist. A fragment that is no step's reactant has seldom had such a start.", "Of 161 random states and tops on covered faces, a search twice as long from another seed found one lower by over 0.1 eV for 29 (18%), by 1.12 eV at most, and only a higher one for 25. It found one for 1 of the 2 that had none.", "In 14 random cases with no spin in the narrower cells, VASP's r²SCAN+rVV10 gave the saddles' heights over their two ends within 0.008 eV of this program's on average (1.0% of their mean size), and 0.04 eV at worst."], "search": "The learned potential PET-MAD relaxed 56 starts, and then 32 changes to the lowest. The starts brought the free molecule down onto the layer or into a hole in it, or took its poses from the clean face, so a lower form may lie behind a barrier. Some were set aside, as it broke up (3 starts). Another learned potential relaxed the lowest again. DFT relaxed 4 of the proposed structures.", "reaction": "Al(CH3)2Cl(g) → Al(CH3)2Cl*", "its_energy_eV": {"covered": {"rev-vdW-DF2": -0.47, "r²SCAN+rVV10": -0.56, "optB88-vdW": -0.63, "RPBE": 0.31, "range": "0.94 eV, 191% of their mean size (0.16 eV without RPBE)", "signs": "differ, but only by RPBE's"}, "clean": {"rev-vdW-DF2": -1.16, "r²SCAN+rVV10": -1.28, "optB88-vdW": -1.21, "RPBE": -0.26}}, "rise_from_the_clean_face_eV": {"rev-vdW-DF2": 0.69, "r²SCAN+rVV10": 0.72, "optB88-vdW": 0.58, "RPBE": 0.57, "range": "0.15 eV, 23% of their mean size (0.14 eV without RPBE)", "signs": "agree"}, "in_rev-vdW-DF2": {"bonded": "it lies clear of the slab", "bonded_on_the_clean_face": "Al to 1 Al and 1 Ni; Cl to 1 Al", "bonds_to_the_slab_Å": "none, and the nearest contact is 4.59 Å", "own_bonds_Å": {"Al1–C2": 1.95, "Al1–C6": 1.95, "Al1–Cl10": 2.14}, "bader_charge_e": 0.0, "bader_charges_e": {"Al1": 2.26, "C2": -0.73, "C6": -0.74, "Cl10": -0.82}, "work_function_eV": {"the_layer_alone": 2.57, "with_it": 2.67}, "wavenumbers_cm-1": "36 41 44 56 64 90 114 139 167 177 183 425 576 588 624 681 705 728 1186 1187 1396 1400 1402 1406 2930 2931 3000 3004 3012 3032", "to_the_nearest_spectators_Å": ["H8–H(l) 2.41", "H8–H(l) 2.49", "Cl10–H(l) 2.92"], "structure_Å": "Al1 0.00 0.00 5.77; C2 -1.15 -1.18 6.81; H3 -0.75 -1.24 7.84; H4 -1.16 -2.21 6.43; H5 -2.18 -0.82 6.89; C6 1.73 -0.46 4.99; H7 2.52 0.21 5.37; H8 1.72 -0.34 3.89; H9 2.02 -1.49 5.22; Cl10 -0.54 2.07 5.79; H(l) 3.84 -1.25 3.22; H(l) 1.38 -2.66 3.03; H(l) -2.93 3.15 4.52"}, "notes": ["Some of the clean face's values are from a cell of another width.", "Al(CH3)2Cl* is bound differently on the clean face (Al to 1 Al and 1 Ni; Cl to 1 Al), so the two faces' values are of unlike states."], "run_times": ["a search for a fragment's layers with the learned potential PET-MAD (232 atoms): 5,653 s on 16 vCPUs (AMD EPYC).", "anneals by molecular dynamics, and relaxations with a learned potential, and not DFT (187 atoms): 115 s on one shared H100.", "relaxations with a learned potential, and not DFT, 2 runs (187 to 197 atoms): 2 s each on one shared H100.", "rev-vdW-DF2 relaxation of a slab in our DFT code, 8 runs (187 to 197 atoms): 492 to 1,011 s each on 16 vCPUs (AMD EPYC, Intel Xeon).", "rev-vdW-DF2 single point on a slab in our DFT code, with a search for lower electronic states, 5 runs (187 to 197 atoms): 85 to 625 s each on 16 vCPUs (AMD EPYC, Intel Xeon).", "a search for a fragment's poses with the learned potential PET-MAD (122 atoms): 1,490 s on 16 vCPUs (Intel Xeon).", "a search for a fragment's poses among spectators with the learned potential PET-MAD (197 atoms): 2,444 s on 16 vCPUs (AMD EPYC).", "r²SCAN+rVV10 single point on a slab in our DFT code, with a search for lower electronic states, 4 runs (187 to 197 atoms): 251 to 802 s each on 16 vCPUs (AMD EPYC, Intel Xeon).", "optB88-vdW single point on a slab in our DFT code, with a search for lower electronic states, 4 runs (187 to 197 atoms): 108 to 263 s each on 16 vCPUs (AMD EPYC, Intel Xeon).", "RPBE single point on a slab in our DFT code, with a search for lower electronic states, 4 runs (187 to 197 atoms): 90 to 178 s each on 16 vCPUs (AMD EPYC, Intel Xeon).", "a run of our DFT code that needed more memory (197 atoms): 635 s on 16 vCPUs (AMD EPYC).", "rev-vdW-DF2 single point on a slab in our DFT code, with a search for lower electronic states (197 atoms): 259 s on 32 vCPUs (AMD EPYC).", "rev-vdW-DF2 force constants of an adsorbate by finite differences in our DFT code, 2 runs (197 atoms): 2,143 to 2,960 s each on 16 vCPUs (Intel Xeon).", "rev-vdW-DF2 relaxation with a molecule's height held in our DFT code, with the learned potential PET-MAD choosing the steps, 2 runs (197 atoms): 312 to 384 s each on 16 vCPUs (AMD EPYC, Intel Xeon)."]}